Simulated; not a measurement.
{"formula": "GdCr3(BO3)4", "space_group": "R32", "property": "lattice thermal conductivity", "of": {"temperature_K": 300}, "method": {"name": "the phonons' Boltzmann equation with three-phonon, four-phonon and isotope scattering but none by spins, and wave-like tunnelling between branches, on forces from r²SCAN+U", "program": "The DFT code, phono3py 4.13 and FourPhonon 1.3, with our own scripts for the force constants", "known_error": "In our test of r²SCAN near 300 K on 44 crystals that are bonded in three dimensions, it lay typically 13% above single crystals' measured values and 50% above polycrystals', and one in ten was off by a factor of 2. None of those was a metal or a magnet, or held hydrogen."}, "notes": ["The crystal is taken as perfectly ordered, and any mixing of its elements on one kind of site, as in a solid solution, would usually lower the conductivity, and greatly if their masses differ widely.", "The conductivity is a mean over directions, for the perfect lattice as it is at 0 K, whether or not that survives to this temperature.", "The force constants were fitted to the forces in 70 randomly displaced supercells, with Born charges found by perturbation theory with PBEsol+U, on the crystal as relaxed in that, with a U of 2.8 eV on Cr.", "The forces are those of the ferromagnetic state that was calculated, at 0 K. Heat that the spins carry is left out, and so is their scattering of phonons. That scattering would lower the lattice's part, above all where the spins are disordered. In our test at 300 K, MnF₂, MnO and MnTe, and NiO and Fe₂O₃ with a U, came out at 0.7 to 1.4 times their measured conductivities, but Cr₂O₃ at 3.4 times.", "The strongest bonds set the cubic forces' share, which says little of a loosely held atom.", "The carriers' medians are weighted by the heat that each mode carries, and that of the free path needn't be the product of the other two. These medians follow whichever modes still carry the heat, so more scattering can raise them.", "Branches are counted from the lowest at each wavevector.", "The phonons' mesh has 375 wavevectors, and a listed mode's share of the heat is that of all its equivalent wavevectors together. The modes nearest Γ also stand for the longer waves that the mesh misses, so their shares, and those of the lowest frequencies, depend on the mesh.", "Tunnelling between branches is in the conductivity, and is left out of the shares of the heat and of the medians.", "An element's sites are numbered in the order in which the structure lists them.", "The heat capacity and the diffusivity too are the vibrations' alone.", "Wavevectors q are in the reciprocal axes of the conventional cell.", "The remaining notes are on the crystal's structure and ground state.", "In our tests on oxides, the gap in r²SCAN with a U missed measured ones by 0.5 eV on average, and was about as often too wide as too narrow.", "r²SCAN+U can choose the wrong magnetic order, or give one to a crystal that really has none."], "values": {"conductivity_W_per_m_K": 7.8, "conductivity_by_axis_W_per_m_K": {"a": 7.3, "b": 7.3, "c": 8.7}, "isotopically_pure_conductivity_W_per_m_K": 7.9, "conductivity_in_100_nm_grains_W_per_m_K": 5.7, "conductivity_by_axis_within_one_100_nm_grain_W_per_m_K": {"a": 5.5, "b": 5.5, "c": 6.1}, "frequency_below_which_heat_is_carried_in_100_nm_grains_cm-1": {"50%": 119, "90%": 287}, "percent_of_heat_by_the_lowest_three_branches_in_100_nm_grains": 44, "lattice_thermal_diffusivity_mm2_per_s": 3.0, "isochoric_heat_capacity_MJ_per_m3_K": 2.6, "heat_carriers": {"median_free_path_nm": 17, "median_speed_km_per_s": 3.0, "median_lifetime_ps": 6.4, "percent_of_heat_capacity_that_carries_half_the_heat": 2.3}, "frequency_below_which_heat_is_carried_cm-1": {"50%": 86, "90%": 258}, "percent_of_heat_by_frequency_cm-1": {"0 to 50": 22, "50 to 100": 34, "100 to 150": 16, "150 to 200": 11, "200 to 250": 5, "250 to 300": 4, "300 to 350": 2, "over 350": 4}, "percent_of_heat_by_branch": {"1": 20, "2": 23, "3": 13, "4": 8, "5": 8, "6": 7, "7 to 60": 22}, "modes_that_carry_the_most_heat": [{"branch": 2, "at": "q = (1/5, 0, 0)", "equivalent_wavevectors": 6, "frequency_cm-1": 39, "speed_km_per_s": 4.7, "lifetime_ps": 43, "percent_of_heat": 7.3}, {"branch": 1, "at": "q = (1/5, 0, 0)", "equivalent_wavevectors": 6, "frequency_cm-1": 28, "speed_km_per_s": 3.6, "lifetime_ps": 46, "percent_of_heat": 4.6}, {"branch": 3, "at": "q = (0, 0, 1/5)", "equivalent_wavevectors": 2, "frequency_cm-1": 59, "speed_km_per_s": 5.8, "lifetime_ps": 39, "percent_of_heat": 4.2}, {"branch": 3, "at": "q = (1/5, 0, 0)", "equivalent_wavevectors": 6, "frequency_cm-1": 66, "speed_km_per_s": 6.1, "lifetime_ps": 10, "percent_of_heat": 3.0}, {"branch": 2, "at": "q = (1/5, 0, 1/5)", "equivalent_wavevectors": 6, "frequency_cm-1": 46, "speed_km_per_s": 3.5, "lifetime_ps": 30, "percent_of_heat": 2.6}, {"branch": 1, "at": "q = (0, 1/5, 1/5)", "equivalent_wavevectors": 6, "frequency_cm-1": 47, "speed_km_per_s": 3.5, "lifetime_ps": 25, "percent_of_heat": 2.3}, {"branch": 2, "at": "q = (0, 1/5, 1/5)", "equivalent_wavevectors": 6, "frequency_cm-1": 57, "speed_km_per_s": 3.9, "lifetime_ps": 17, "percent_of_heat": 2.0}, {"branch": 1, "at": "q = (1/5, 1/5, 1/5)", "equivalent_wavevectors": 12, "frequency_cm-1": 54, "speed_km_per_s": 3.4, "lifetime_ps": 14, "percent_of_heat": 1.9}], "heat_capacity_weighted_anharmonic_linewidth_percent_of_frequency": 1.1, "cubic_forces_at_classical_thermal_displacements_percent_of_harmonic": 12, "four_phonon_percent_of_heat_carrying_phonons_scattering": 13, "tunnelling_percent_of_conductivity": 6}, "structure": {"cell": {"a": 9.497, "c": 7.505}, "sites": [["Gd", "3a", 0, 0, 0], ["Cr", "9d", 0.4448, 0, 0], ["B", "3b", 0, 0, 0.5], ["B", "9e", 0.5567, 0, 0.5], ["O", "9e", 0.145, 0, 0.5], ["O", "9e", 0.4112, 0, 0.5], ["O", "18f", 0.0289, 0.8139, 0.1832]], "relaxed_in": "r²SCAN+U (U = 1 eV on Cr)", "starting_structure": "a calculated one from the Materials Project"}, "ground_state": {"method": "r²SCAN+U", "program": "dft", "energy_above_hull_meV_per_atom": 9, "magnetic_order": "ferromagnetic"}, "notes_on_the_results": {"notes": ["The conductivity would be 17% higher without four-phonon scattering, and unchanged in the relaxation-time approximation.", "Our own correction for the longest sound waves, which phono3py's mesh samples poorly, gives 13% of the conductivity.", "The grains' walls are taken to scatter every phonon. The conductivity in grains includes 0.46 W/(m K) of tunnelling, which was calculated again with the walls' scattering added to the modes' widths. The values by axis within one grain include tunnelling.", "Tunnelling isn't calculated again for the mean values without four-phonon scattering and with one isotope of each element, but is held at 0.45 W/(m K).", "By the fitted force constants, the lowest optical mode at Γ is 65 cm⁻¹, with 47% of its kinetic energy on Gd, 38% on O (17% on O2 and 17% on O3) and 12% on Cr; and the lowest mode of the waves that double the cell, at q = (1/2, 0, 1/2), is 58 cm⁻¹, with 68% of its kinetic energy on Gd and 20% on O (13% on O3). A mode can be low because its atoms are heavy, so these shares needn't show which atom is held most loosely.", "A separate calculation of its harmonic spectrum, by frozen waves, found no imaginary mode at its own wavevectors."]}, "run_times": {"this_property": ["Drawing of randomly displaced supercells: 2 s on 4 vCPUs (AMD EPYC).", "r²SCAN+U single point, 74 runs (spin-polarised): from 8 s (60 atoms, 4 k-points) to 43 s (100 atoms, 9 k-points) on 16 vCPUs, summing to 27 min.", "PBEsol+U single point, 2 runs (20 atoms, spin-polarised): 9 s (54 k-points) and 31 s (6×6×6 k-mesh) on 4 vCPUs (AMD EPYC).", "PBEsol+U relaxation (20 atoms, 54 k-points, spin-polarised, 6 steps): 25 s on 4 vCPUs (AMD EPYC).", "PBEsol+U single point with band energies, 2 runs (20 atoms, 6×6×6 k-mesh, spin-polarised): 13 s (bands at 25 k-points) and 18 s (bands at 63 k-points) on 16 vCPUs (AMD EPYC).", "PBEsol+U DFPT permittivity and Born charges with their ground state (20 atoms, 100 k-points, further k-points of its own for the field's response, spin-polarised): 41 s on 16 vCPUs (AMD EPYC).", "phono3py and FourPhonon, phonon Boltzmann transport with three-phonon scattering and randomly sampled four-phonon processes, after a fit of force constants to given forces (20 atoms, 375 three-phonon q-points): 3.7 min on 16 vCPUs (Intel Xeon).", "Together these used 8.5 vCPU-hours."]}}